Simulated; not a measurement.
{"formula": "Ge3TeSe2", "space_group": "P3m1", "property": "point defect", "of": {"defect": "Ge vacancy", "site": ["Ge", "1b", "1/3", "2/3", 0.323]}, "method": {"name": "r²SCAN+rVV10 supercell at one k-point, searched from several starting structures in PBEsol, corrected for its size, and set against HSE06's band edges", "program": "VASP 6.6.1, with our DFT code for the band edges and the permittivity, and pydefect 0.10.1 for the correction"}, "notes": ["Charges from +2 to −2 were calculated, in a supercell of 54 atoms whose images lie 12.0 Å apart. There, at one mean-value k-point, away from Γ, VASP relaxed 25 defect structures with PBEsol, and then, with r²SCAN+rVV10, the best at each charge that the defect held. A relaxation stops, often at its first step in the second functional, once it is predicted to gain under 4 meV more in the first or 8 meV in the second, and that gain is counted. One that runs out of steps may have up to 50 meV left. The size correction (after Kumagai and Oba) uses a static permittivity of 35 to 99 by axis. Of three sites it is on the one that is lowest at a charge of −2, by 0.03 and 0.04 eV in PBEsol. Its other charges were started only there, and on another site its levels may differ.", "At a charge of 0 or above, the vacancy's holes can bond the anions around it in many ways. So further starting structures brought those anions together, or moved one towards the empty site. The most promising new structures, if any, were also relaxed in r²SCAN+rVV10, and count where it finds them clearly lower. A still lower one isn't ruled out.", "The remaining notes are on the crystal's structure and ground state.", "Without spin–orbit coupling, a narrow gap in r²SCAN+rVV10 of a compound of Sb, Te, Hg or Tl can be too wide as well as too narrow.", "With spin–orbit coupling a gap in r²SCAN+rVV10 is usually too narrow, so it needn't be nearer the real one than the gap without."], "caution": "Some of these results are doubtful; see the notes after them.", "values": {"host_band_gap_eV": 0.69, "stable_charges": [0, -1, -2], "transition_levels": [{"charges": "0/-1", "above_valence_band_eV": 0.0, "below_conduction_band_eV": 0.69, "kind": "shallow acceptor"}, {"charges": "-1/-2", "above_valence_band_eV": 0.0, "below_conduction_band_eV": 0.69, "kind": "shallow acceptor"}], "formation_energy_with_fermi_level_at_valence_band_top_eV": {"0": 0.2, "-1": 0.21, "-2": 0.21}, "formation_energy_with_fermi_level_in_mid_gap_eV": -0.48, "growth_for_these_energies": {"favours_the_defect": "most", "chemical_potentials_from_elements_at_0_K_eV": {"Ge": -0.07}, "in_equilibrium_with": ["the phases into which the crystal would decompose, in its place", "solid GeSe from Alexandria", "solid GeSe₂ from the Materials Project"]}, "opposite_growth": {"chemical_potentials_from_elements_at_0_K_eV": {"Ge": 0.0}, "in_equilibrium_with": ["the phases into which the crystal would decompose, in its place", "elemental Ge"], "adds_to_formation_energy_eV": 0.07}}, "structure": {"cell": {"a": 4.007, "c": 10.456}, "sites": [["Ge", "1a", 0, 0, 0], ["Ge", "1b", "1/3", "2/3", 0.323], ["Ge", "1c", "2/3", "1/3", 0.6801], ["Te", "1a", 0, 0, 0.4702], ["Se", "1b", "1/3", "2/3", 0.8038], ["Se", "1c", "2/3", "1/3", 0.1246]], "relaxed_in": "r²SCAN+rVV10", "starting_structure": "a calculated one from the Open Quantum Materials Database"}, "ground_state": {"method": "r²SCAN+rVV10", "program": "our DFT code", "energy_above_hull_meV_per_atom": 55, "magnetic_order": "none"}, "notes_on_the_results": {"notes": ["Aligned by the mean electrostatic potential, HSE06's valence-band top lies 0.06 eV below r²SCAN+rVV10's, and its conduction-band bottom 0.09 eV above r²SCAN+rVV10's, whose gap is 0.54 eV with the supercell's settings. These values leave out spin–orbit coupling, which narrows the ground state's gap by 0.12 eV. Unless it is said below, a deep level stays put while those edges move, so its depth changes by that edge's shift.", "The level (0/−1) is shallow: no deeper state of its hole was found by a search that began in PBEsol, and a hydrogen-like model with a calculated band mass of 0.31 free-electron masses binds it by under 0.01 eV. The level (−1/−2) is shallow: no deeper state of its hole was found by a search that began in PBEsol, and a hydrogen-like model with a calculated band mass of 0.31 free-electron masses binds it by under 0.01 eV.", "At a charge of −2, its 3 nearest Te (at first 2.78 Å away) move about 0.05 Å inwards, and its 3 nearest Se (at first 3.11 Å away) move by under 0.05 Å on average.", "These energies put the crystal 55 meV per atom above its competing phases of other formulas, so it is taken as level with them, which narrows the chemical potentials' range or fixes them.", "These further numbers aren't settled. A state at a charge of −1 isn't counted, since some of the charge is in a band. If it is counted, then by r²SCAN+rVV10's own states, at +2, +1, 0, −1 and −2, (−1/−2) lies 0.09 eV inside the valence band. A carrier in a wide orbital is counted from its band edge there, and moves with it from r²SCAN to HSE06. The energy of so spread a hole depends on the cell. At its one k-point, the perfect crystal's highest filled level lies 0.12 eV below the valence-band top.", "With the Fermi level at the valence-band top, the formation energy is 1.16 eV at a charge of +2 and 0.78 eV at +1. By these runs those charges are never stable, and in a larger cell the defect may not keep them.", "With the Fermi level less than 0.59 eV below the conduction-band bottom its energy is below zero, so it would form until it had pushed the Fermi level back. No growth is in equilibrium with so unstable a crystal. Its own atoms' chemical potentials are on average 0.06 eV higher than those that are used, and one element's may be many times that, which would shift the formation energies, but not the levels."], "on_the_method": {"known_error": "This sort of defect wasn't checked systematically, but donors' levels deeper than 0.1 eV were 0.4 eV from measured ones on average, and anion vacancies' 0.6 eV; formation energies were 0.5 eV off for Schottky and Frenkel pairs, nearly all in halides, and a like calculation of neutral oxygen vacancies was 0.8 eV off."}}, "run_times": {"this_property": ["Our DFT code, r²SCAN single point, 2 runs (6 atoms): 5 s (72 k-points) and 8 s (243 k-points) on 4 vCPUs.", "Our DFT code, r²SCAN single point with band energies (6 atoms, 192 k-points, bands at 124 k-points): 11 s on 16 vCPUs (Intel Xeon).", "Our DFT code, r²SCAN single point with band energies, 2 runs (6 atoms, 192 k-points): 6 s (bands at 15 k-points) and 14 s (bands at 39 k-points) on 4 vCPUs.", "Our DFT code, HSE06 single point with band energies, 2 runs (6 atoms, 144 k-points): 58 s (bands at 1 k-point) and 1.9 min (bands at 5 k-points) on 16 vCPUs.", "Our DFT code, r²SCAN single point with band energies (6 atoms, 144 k-points, bands at 4 k-points): 9 s on 4 vCPUs (Intel Xeon Platinum 8488C).", "Our DFT code, r²SCAN DFPT Γ-point phonons, permittivity and Born charges with their ground state (6 atoms, 243 k-points, 1,125-point k-mesh for the density and further k-points of its own for the field's response): 12 min on 4 vCPUs (Intel Xeon Platinum 8488C).", "pydefect, finite-size charge corrections, 22 runs: 2 to 3 s each on 4 vCPUs, summing to 46 s.", "Its runs, timed or not, include those on the perfect crystal, and any on an element, but not those behind its hull of competing phases."]}}